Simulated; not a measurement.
{"step": "Ti(CH3C(CH3)O)* → Ti* + CH3C(CH3)O*", "face": "C49-TiSi₂(021)", "about": "Part of a network of reactions for the thermal atomic layer deposition of TiSi2 on itself. The slab was cut from the crystal at rev-vdW-DF2's lattice (a = 3.537, b = 13.585, c = 3.572 Å), and is 8.6 Å thick, with its lowest 56% of atoms held and Si outermost. In rev-vdW-DF2 it had the lowest surface energy, by only 0.1%, of 34 endings of 9 low-index faces that aren't polar, each in its smallest cell, at chemical potentials midway between those of the film's equilibria with its two neighbouring solids. In rev-vdW-DF2's tests of this slab with Cl, CO and an adatom, a finer k-mesh than the energies' moved an energy of adsorption by up to 0.010 eV (0.7%), a wider cell (where the site was the same) by 0.01 eV (0.8%), and more held layers by 0.04 eV (3.3%), where the percentages are of those energies' mean size. By rev-vdW-DF2's static energies this ending would take up more Si even at the film's Si-poor limit, so a lone fragment here binds to a face that would probably be partly covered. The solid TiSi2 of a cycle's reactions is the usual form, against which this one's static energy is -0.015 eV an atom in rev-vdW-DF2. The film is taken to be this form of the crystal, though it may grow in another, or be amorphous.", "method": "Plane-wave PAW DFT in our DFT code. rev-vdW-DF2 made the structures and vibrations, from starts that learned potentials proposed, and r²SCAN+rVV10, optB88-vdW and RPBE are single points on those structures. optB88-vdW is close kin to rev-vdW-DF2, so their agreement shows little, and RPBE has no dispersion, so it binds large fragments too weakly. A star marks what is adsorbed. Each fragment is alone in its cell on a clean face, where a film that grows is crowded and rough. Energies are electronic, with no zero-point energy unless they say so. The slab is Ti30Si60, with its lowest 50 atoms held, in a cell of 1.36 nm² by 27.5 Å, with a dipole correction. Its k-mesh is 2×2 shifted for structures and 3×3 for energies, which are extrapolated from a Gaussian smearing of 0.2 eV. Each energy had a search for lower electronic states. rev-vdW-DF2's also tested for a magnet, and the other methods have spin only where it found one. Wavenumbers are with the slab held still, so by the reduced mass the stretch of a bond to one of its atoms is too low, by up to about half where that atom is much the lighter. Reactants and products are each at their lowest found, and apart, from runs that aren't among those timed here. Atoms count as bonded within 1.22 times the sum of their covalent radii plus 0.1 Å, and hollows of different stacking aren't told apart.", "search": "The learned potential PET-MAD began 18 scans and 40 guesses with the bonds half made, and refined the lowest, which it also tried at 24 other places. Another learned potential climbed from 32 copies of the lowest tops. DFT tried 1 of the lowest paths, and a lower one may exist. Moves between sites and conformers are taken to be faster than the step. One calculator jumped between all these structures, which is the likely cause of any warning on its trajectory's energy.", "known_errors": ["Against 15 barriers of small molecules on Ru, Rh, Ir and NiAl, derived from measurements (three are those of functionals that match molecular beams, one of them RPBE), the mean absolute error was 0.41 eV (46% of the mean size) in rev-vdW-DF2, 0.50 (55%) in r²SCAN+rVV10, 0.35 (39%) in optB88-vdW and 0.16 (18%) in RPBE. On average rev-vdW-DF2 put the 7 from the gas 0.56 eV (77%) too low, the 5 splittings on the surface 0.29 eV (31%) too low and the 3 recombinations 0.28 eV (22%) too high. In rev-vdW-DF2, 29 differences between them of over 0.2 eV (0.87 on average) were 58% off, and 86% had the right sign. So rev-vdW-DF2 missed our pass mark (0.2 eV and 25%, with differences under 50% off and 85% right in sign). RPBE met it. Trends between faces are barely tested. No measured case had a halogen, a precursor or a large ligand, or was on Mo or a silicide.", "In all 26 whole reactions that were checked against tabulated enthalpies (of metal halides, carbonyls and RuO₄), all four methods put the way from the gaseous precursor to the film too far uphill, by a mean 1.6 to 1.9 eV a molecule (47% to 57% of the mean size). Their spread doesn't show this error, and how it's shared among the steps is unknown.", "A random 162 steps were searched again on PET-MAD alone, about three times as hard and from another seed. In rev-vdW-DF2 its top was over 0.1 eV lower (about 14% of a typical barrier) in 24, and that much higher in 11. Only 10 of the lower ones were converged saddles that lead to the products, and those were at most 0.5 eV lower.", "As a test of the program alone, VASP made r²SCAN+rVV10 single points on the same structures for 1099 steps of smaller fragments without spin. Its barriers differed from our DFT code's by a mean 0.004 eV (0.6% of their mean size), and by at most 0.03."], "outcome": "The top is a saddle that was converged on DFT's forces, with a negative curvature along its mode. DFT relaxations from its two sides gave the structures before and after it. Those could stop at 0.05 eV/Å, so either may be a shelf and no true minimum.", "top_above_the_reactants_eV": {"rev-vdW-DF2": 1.3, "r²SCAN+rVV10": 1.32, "optB88-vdW": 1.31, "RPBE": 1.3, "range": "0.02 eV, 2% of their mean size (0.02 eV without RPBE)"}, "reaction_energy_eV": {"rev-vdW-DF2": 0.7, "r²SCAN+rVV10": 0.75, "optB88-vdW": 0.69, "RPBE": 0.95, "range": "0.26 eV, 34% of their mean size (0.06 eV without RPBE)", "signs": "agree"}, "rates": {"about": "By transition-state theory, at kT/h over the highest in free energy of the top and the two sides, with no tunnelling, diffusion or count of equivalent paths. Where two fragments meet, a constant is per site, and is to be multiplied by both coverages. The adsorbate's atoms vibrate harmonically on a rigid slab, with imaginary modes and those under 50 cm⁻¹ raised to that, which understates the entropy of what is loosely bound.", "°C": [200, 300, 400], "forward": {"rev-vdW-DF2_zero_point_change_to_the_top_eV": -0.01, "rev-vdW-DF2_prefactor_over_the_top_at_300_°C_per_s": "1.7e+12", "log10_rate_constant_per_s": {"rev-vdW-DF2": [-1.5, 0.9, 2.6], "r²SCAN+rVV10": [-1.8, 0.7, 2.4], "optB88-vdW": [-1.6, 0.8, 2.5], "RPBE": [-1.5, 0.9, 2.6], "range": [0.3, 0.2, 0.2], "range_without_RPBE": [0.3, 0.2, 0.2]}}, "backward": {"rev-vdW-DF2_zero_point_change_to_the_top_eV": -0.01, "rev-vdW-DF2_prefactor_over_the_top_at_300_°C_per_s": "3.6e+12", "log10_rate_constant_per_s": {"rev-vdW-DF2": [6.3, 7.4, 8.2], "r²SCAN+rVV10": [6.6, 7.7, 8.4], "optB88-vdW": [6.1, 7.2, 8.0], "RPBE": [8.9, 9.6, 10.0], "range": [2.8, 2.4, 2.0], "range_without_RPBE": [0.5, 0.5, 0.4]}}}, "in_rev-vdW-DF2": {"apart": {"Ti(CH3C(CH3)O)*": "Ti to 4 Si and 2 Ti; C to 1 Si", "Ti*": "Ti to 4 Si and 2 Ti", "CH3C(CH3)O*": "C to 1 Si; O to 1 Ti"}, "along_the_path": {"before": {"eV_against_the_top_on_the_structures_mesh": -0.67, "parting_Ti1–O11_Å": 1.89, "bonded": "Ti to 4 Si and 2 Ti; C to 1 Si; O to 1 Ti"}, "top": {"eV_against_the_top_on_the_structures_mesh": 0.0, "parting_Ti1–O11_Å": 3.27, "bonded": "Ti to 4 Si and 2 Ti; C to 1 Si; O to 1 Si"}, "after": {"eV_against_the_top_on_the_structures_mesh": -0.06, "parting_Ti1–O11_Å": 4.07, "bonded": "Ti to 4 Si and 2 Ti; C to 1 Si; O to 1 Si and 1 Ti"}}, "at_the_top": {"bonds_to_the_slab_Å": {"Ti1–Si(s)": [2.45, 2.49, 2.54, 2.76], "Ti1–Ti(s)": [2.76, 2.77], "C6–Si(s)": [2.06], "O11–Si(s)": [1.72]}, "own_bonds_Å": {"C2–C6": 1.52, "C6–C7": 1.52, "C6–O11": 1.45}, "bader_charge_e": -0.3, "bader_charges_e": {"Ti1": 0.97, "C2": 0.02, "C6": -0.03, "C7": 0.03, "O11": -1.3}, "work_function_eV": {"clean": 4.95, "with_it": 4.43}, "d_band_centre_of_the_bonded_atoms_when_clean_eV": 1.01, "largest_move_of_a_slab_atom_Å": 0.39, "wavenumbers_cm-1": "22 70 151 187 215 228 233 239 250 282 355 425 432 598 765 891 911 968 1067 1129 1152 1339 1357 1409 1419 1427 1438 2908 2918 2968 2985 2998 3005", "structure_Å": "Ti1 0.00 0.00 0.55; C2 3.38 -0.33 2.83; H3 2.63 -0.97 2.34; H4 4.26 -0.95 3.04; H5 2.97 0.03 3.79; C6 3.75 0.86 1.96; C7 4.80 1.74 2.61; H8 5.75 1.20 2.72; H9 5.00 2.64 2.01; H10 4.45 2.07 3.60; O11 2.55 1.66 1.76; Si(s) -0.41 -0.32 -1.94; Ti(s) -0.50 2.21 -1.05; Ti(s) 2.12 -0.19 -1.21; Si(s) -2.35 0.26 -0.23; Si(s) 0.48 -2.26 -0.27; Si(s) 1.91 1.97 0.20; Si(s) 4.32 0.07 0.15"}}, "doubts": ["Some of these results are doubtful; see the notes after them."], "notes_on_the_results": {"doubts": ["CH3C(CH3)O* moves an atom of the slab by 0.86 Å, so it doesn't simply lie on the face as that was cut.", "On a rigid slab the saddle has no imaginary mode, so its lowest one is left out of the rates."]}, "run_times": ["a search for a fragment's poses with the learned potential PET-MAD (101 atoms): 935 s on 16 vCPUs (Intel Xeon).", "a search for a step's saddles with the learned potential PET-MAD (101 atoms): 1,781 s on 16 vCPUs (AMD EPYC).", "rev-vdW-DF2 search for a saddle and its ends in our DFT code, with the learned potential PET-MAD choosing the steps (101 atoms): 1,089 s on 16 vCPUs (Intel Xeon).", "rev-vdW-DF2 relaxation of a slab in our DFT code (90 atoms): 52 s on 16 vCPUs (Intel Xeon).", "rev-vdW-DF2 single point on a slab in our DFT code, with a search for lower electronic states, 3 runs (90 to 101 atoms): 22 to 345 s each on 16 vCPUs (AMD EPYC).", "r²SCAN+rVV10 single point on a slab in our DFT code, with a search for lower electronic states, 2 runs (90 to 101 atoms): 124 to 221 s each on 16 vCPUs (AMD EPYC).", "optB88-vdW single point on a slab in our DFT code, with a search for lower electronic states, 2 runs (90 to 101 atoms): 68 to 196 s each on 16 vCPUs (Intel Xeon).", "RPBE single point on a slab in our DFT code, with a search for lower electronic states, 2 runs (90 to 101 atoms): 38 to 169 s each on 16 vCPUs (AMD EPYC, Intel Xeon).", "searches for saddles and their ends with a learned potential, and not DFT (101 atoms): 33 s on one shared H100.", "rev-vdW-DF2 force constants of an adsorbate by finite differences in our DFT code, 2 runs (101 atoms): 523 to 1,537 s each on 16 vCPUs (AMD EPYC, Intel Xeon)."]}